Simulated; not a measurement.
{"molecule": "SiF4(NHMe2)", "what": "The cross section and rate for the ionisation of (dimethylamine)tetrafluorosilicon by electrons, with its polarisability, in the gas", "formula": "C2H7F4NSi", "ligands": {"NHMe2": "dimethylamine"}, "about": "Each species is calculated as one molecule in vacuum, in its lowest form found. Molecules are chosen to fill series, and some have never been made.", "series": ["The ions of MF4(NHMe2), in the gas", "The ions of SiF4L (L neutral), in the gas"], "method": {"structure": "The lowest form found of the neutral, a singlet, from starts that the learned potential OrbMol-v2 proposed. It was relaxed in ωB97X-D3(BJ), in PySCF.", "cross_section": "The binary-encounter-Bethe (BEB) model of Kim and Rudd (Phys. Rev. A 50, 3954), a formula with no fitted constant, on the binding and kinetic energies of Hartree–Fock orbitals from PySCF 2.15.1. Those are in def2-TZVP. The level with the largest share (97%) of the orbital that ωB97X-D3(BJ)'s ion lacks is moved to ωB97M-V's vertical ionisation energy, as is any that lies above that, and the others keep Hartree–Fock's energies, which are often too deep. The rates depend strongly on those levels, so they're rougher than the peak. It's the total over all the ions that a collision gives, but leaves out excitation followed by autoionisation. Orbitals of like energies are listed together. Atoms beyond Ne have that basis uncontracted, and SBKJC core potentials, after Huo and Kim (Chem. Phys. Lett. 319, 576). Ionisation from those cores is left out.", "on_G₀W₀'s_levels": "The same sum, on ωB97X-D3(BJ)'s orbitals in that basis, with their binding energies from PySCF's G₀W₀ (density-fitted, by analytic continuation), and with no level moved. Each estimates a band of the photoelectron spectrum, without spin–orbit coupling, though beyond about 20 eV a real band often breaks up into satellites. Levels that DFT puts deeper than 40 eV only keep DFT's energies, and are marked so. A level's make-up is Löwdin's, in the free atoms' orbitals.", "dipole_and_polarisability": "ωB97M-V without its VV10 term, in PySCF, with all electrons in x2c-TZVPPall and diffuse functions. The polarisability is the electronic part alone, from the dipole in small static fields."}, "checks_against_measurements": ["On 13 measured peak cross sections of main-group molecules (etchants, CO2 and halides of Si, Ga, Ge and Sn), BEB on Hartree–Fock's levels is off by a mean of 1.54 Å² (20.6%), and it misses the limits that were set beforehand (20% in values, 50% in their differences, and 85% of those with the right sign). Its mean signed error is -9.8%, and its largest is 3.71 Å². Its differences between related molecules are 38% off, and 10 of the 11 that are clearly not zero have the right sign. On those 13, BEB on G₀W₀'s levels is off by 22.7%, and misses the limits too. On 7 more (alcohols, oxides of nitrogen and C2H2), which are too few to judge, the two are off by 12.5% and 20.6%, or 16.1% and 19.5% with a rough value for SiMe4.", "The rates, and the cross sections away from the peak, aren't checked.", "On 240 measured photoelectron bands up to 20 eV, of 50 small closed-shell molecules with no metal (matched in order), G₀W₀ is off by a mean of 0.24 eV (1.6%) and at most 1.0 eV, which passes the limit of 3% that was set beforehand. On 58 measured first bands of closed shells, many with heavy atoms, G₀W₀ is off by a mean of 0.15 eV (1.3%) and at most 0.5 eV, which passes the limit of 3% that was set beforehand. Radicals' aren't checked.", "On 16 measured polarisabilities (of hydrides, halides, three metallocenes and OsO4), ωB97M-V is off by a mean of 0.31 Å³ (3.6%), which passes the limit of 6% that was set beforehand, as do its trends. It had no case like this one, so this counts as unchecked."], "vertical_ionisation_energy_eV": {"ωB97M-V": 11.67, "PBE0-D3(BJ)": 11.45, "r²SCAN-D4": 11.14, "B2GP-PLYP-D3(BJ)": 11.77, "CCSD(T)": 11.93}, "Hartree–Fock_orbitals_[binding_eV,kinetic_eV,electrons]": [[13.2, 48.5, 2, "moved to the ionisation energy"], [15.2, 35.2, 4], [15.9, 31.0, 2], [16.2, 86.5, 4], [16.8, 73.9, 2], [17.2, 58.4, 2], [17.3, 77.0, 2], [17.8, 63.8, 2], [18.1, 77.4, 6], [18.7, 67.2, 2], [19.7, 48.1, 2], [19.8, 74.6, 4], [20.2, 50.4, 2], [21.9, 63.6, 2], [25.0, 37.9, 2], [27.0, 37.3, 2], [34.7, 47.8, 2], [41.9, 105.1, 2], [43.3, 101.4, 6], [307.1, 435.9, 4], [425.5, 601.9, 2], [714.9, 1013.3, 8]], "BEB_cross_section_Å²": {"12 eV": 0.0222, "15 eV": 0.24, "20 eV": 1.74, "30 eV": 5.9, "50 eV": 10.4, "70 eV": 12.1, "100 eV": 12.7, "200 eV": 11.3, "500 eV": 7.2, "1000 eV": 4.52}, "its_peak": {"eV": 102, "Å²": 12.7}, "BEB_rate_coefficient_for_Maxwellian_electrons_m³_per_s": {"kT = 2 eV": {"value": 5e-17, "with_the_methods'_highest_and_lowest_ionisation_energies": [4.5e-17, 6.2e-17]}, "kT = 3 eV": {"value": 6.8e-16, "with_the_methods'_highest_and_lowest_ionisation_energies": [6.4e-16, 7.5e-16]}, "kT = 5 eV": {"value": 7.1e-15, "with_the_methods'_highest_and_lowest_ionisation_energies": [7e-15, 7.5e-15]}, "kT = 10 eV": {"value": 5.6e-14, "with_the_methods'_highest_and_lowest_ionisation_energies": [5.5e-14, 5.7e-14]}}, "on_G₀W₀'s_levels": {"G₀W₀_levels_[binding_eV,kinetic_eV,electrons,make-up]": [[12.1, 56.0, 2, "48% N 2p, 20% F 2p"], [14.1, 89.2, 4, "96% F 2p"], [14.4, 45.3, 2, "43% C 2p, 27% H 1s"], [14.8, 59.9, 4, "46% F 2p, 23% C 2p"], [15.1, 72.8, 2, "74% F 2p"], [15.2, 48.5, 2, "38% C 2p, 33% F 2p"], [15.9, 77.3, 6, "89% F 2p"], [16.1, 69.6, 2, "75% F 2p"], [16.4, 63.6, 2, "63% F 2p"], [16.9, 45.2, 2, "35% C 2p, 24% F 2p"], [17.7, 73.0, 4, "83% F 2p"], [18.0, 45.9, 2, "34% F 2p, 25% C 2p"], [18.6, 40.8, 2, "28% N 2p, 27% C 2p"], [19.8, 57.6, 2, "54% F 2p"], [22.6, 38.7, 2, "35% H 1s, 28% C 2s"], [24.3, 38.6, 2, "48% C 2s, 30% H 1s"], [30.2, 49.0, 2, "48% N 2s"], [36.0, 105.9, 2, "89% F 2s"], [37.3, 101.3, 6, "85% F 2s"], [281.1, 435.5, 4, "99% C 1s", "DFT's"], [394.2, 601.4, 2, "100% N 1s", "DFT's"], [673.1, 1012.8, 8, "100% F 1s", "DFT's"]], "BEB_cross_section_Å²": {"15 eV": 0.263, "20 eV": 2.56, "30 eV": 7.29, "50 eV": 12.2, "70 eV": 14.0, "100 eV": 14.6, "200 eV": 12.8, "500 eV": 8.1, "1000 eV": 5.07}, "its_peak": {"eV": 98, "Å²": 14.6}, "BEB_rate_coefficient_for_Maxwellian_electrons_m³_per_s": {"kT = 2 eV": 6.1e-17, "kT = 3 eV": 8.9e-16, "kT = 5 eV": 9.3e-15, "kT = 10 eV": 6.9e-14}, "agreement": "Its first level, at 12.14 eV, is 4% above ωB97M-V's vertical ionisation energy. Its peak is 15% above that on Hartree–Fock's levels, and its rate at kT = 3 eV is 32% above theirs."}, "in_ωB97M-V": {"dipole_moment_D": 6.27, "mean_polarisability_Å³": 8.65}, "atoms_in_ωB97X-D3(BJ)_Å": "Si 0.000 0.000 0.000; F -1.213 0.584 0.878; F 1.068 -1.002 0.664; F 0.933 1.312 0.092; F -0.190 0.027 -1.596; C -1.536 -2.237 1.219; N -1.190 -1.687 -0.109; C -0.632 -2.737 -0.987; H -2.220 -3.096 1.121; H -0.612 -2.566 1.713; H -2.008 -1.456 1.826; H -2.044 -1.339 -0.538; H 0.319 -3.081 -0.560; H -0.446 -2.321 -1.984; H -1.324 -3.591 -1.064", "run_times": ["ωB97X-D3(BJ) relaxations of a neutral species, with its vibrations, and its single points in four functionals and with spin–orbit coupling, and its ions at that structure, its Hartree–Fock orbitals and its dipole in small fields, in PySCF (15 atoms): 482 s on 8 vCPUs (AMD EPYC).", "ωB97X-D3(BJ) single points of a neutral and its cation, with the neutral's Hartree–Fock orbitals and G0W0 levels, in PySCF (15 atoms): 127 s on 8 vCPUs (Intel Xeon)."]}